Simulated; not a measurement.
{"formula": "Ni8Sn", "space_group": "I4/mmm", "property": "magnetic moments under pressure", "method": {"name": "r²SCAN, from cells of slightly less and more volume with the shape and atoms relaxed, at 0 K", "program": "dft", "known_error": "In our tests of r²SCAN on three strongly magnetic metals, the net moment's fall with pressure was within 12% of the measured one in two of them, but three times too small in YFe₂, and in 29 crystals whose d ln m/d ln V was 1 or more, another meta-GGA found no magnetic order in half, and typically differed by a factor of two in the rest."}, "notes": ["The values leave out spin–orbit coupling.", "The remaining notes are on the crystal's structure and ground state.", "r²SCAN can give a metal moments that are too large, or that the real one lacks, and can choose the wrong order."], "structure": {"cell": {"a": 7.576, "c": 3.593}, "sites": [["Ni", "8h", 0.3264, 0.3264, 0], ["Ni", "8i", 0.3412, 0, 0], ["Sn", "2a", 0, 0, 0]], "relaxed_in": "r²SCAN", "starting_structure": "a calculated one from the Alexandria database"}, "values": {"log_moment_slope_with_log_volume": 2.0, "hydrostatic_bulk_modulus_GPa": 194}, "ground_state": {"method": "r²SCAN", "program": "dft", "energy_above_hull_meV_per_atom": 54, "magnetic_order": "ferromagnetic"}, "notes_on_the_results": {"notes": ["With 2% less and more volume (steps of 0.02 in ln V), and the shape and atoms relaxed, in the same magnetic order, the pressure changes by +4.03 and −3.71 GPa, which is a bulk modulus of 194 GPa. Each 1% of volume changes a by 0.34% and c by 0.32%.", "The integral of the spin density's size, which is 0.59 μB per atom, changes by −4.62% when squeezed and by +3.39% when stretched, so d ln m/d ln V is 2.00. The net moment changes by −0.199 and +0.138 μB per formula unit."]}, "run_times": {"this_property": ["r²SCAN relaxation in a fixed cell, 5 runs (9 atoms, 1,029 k-points, spin-polarised): from 10 s to 25 s (both of those: 1 step) on 16 vCPUs, summing to 84 s."]}}